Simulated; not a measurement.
{"formula": "HoMoO4F", "space_group": "P2_1/c", "property": "infrared spectrum", "method": {"name": "r²SCAN, from the harmonic vibrations at Γ and the Born charges", "program": "our DFT code", "known_error": "In our tests of r²SCAN on 200 measured infrared and Raman lines of 41 crystals, half of the frequencies were within 1.6% and nine in ten within 7%, soft ones worst, but no intensity was compared with a measurement; none of those tests used our PAW files with 4f in the core."}, "notes": ["By symmetry, the optical modes are 21Ag + 21Bg, seen in Raman spectra alone; and 20Au + 19Bu, seen in infrared spectra alone.", "Only a few kinds of bond are examined in naming a mode's motion, so it may also stretch others.", "The lines are at their harmonic, transverse frequencies. Stability away from Γ wasn't calculated. Intensities are areas, averaged over directions and for a mole of the formula as it's written. A relative one has the largest as 100, and is null where symmetry forbids the line. Brackets give the direction of the field that is absorbed. Only the main shares of the kinetic energy are given.", "The remaining notes are on the crystal's structure and ground state.", "Ho is calculated as trivalent, with its 4f electrons held in the core, so their moment and levels are left out. Its PAW file is pslibrary's, regenerated with an added f projector that was set by agreement with VASP.", "The gap in r²SCAN is usually too narrow, but the 4f levels that are left out, above all Pr's and Tb's, can really lie inside a wide gap, and make the real one narrower still."], "structure": {"cell": {"a": 5.178, "b": 12.224, "c": 6.613, "beta": 113.17}, "sites": [["Ho", "4e", 0.1387, 0.0509, 0.3005], ["Mo", "4e", 0.4222, 0.1435, 0.8709], ["O", "4e", 0.1914, 0.0652, 0.9622], ["O", "4e", 0.2613, 0.6536, 0.4051], ["O", "4e", 0.3081, 0.2226, 0.2942], ["O", "4e", 0.4968, 0.0691, 0.6633], ["F", "4e", 0.0436, 0.5985, 0.9623]], "relaxed_in": "r²SCAN", "starting_structure": "a calculated one from the Materials Project"}, "values": {"infrared_active_lines": 39, "strongest_line_cm-1": 731, "its_intensity_km_per_mol": 1231, "total_intensity_km_per_mol": 4998, "highest_polar_longitudinal_frequency_cm-1": 996, "lines": [{"frequency_cm-1": 49, "symmetry": "Au (∥ b)", "relative_intensity": 0, "raman_active": false, "kinetic_energy": "Ho 54%, Mo 26%"}, {"frequency_cm-1": 57, "symmetry": "Au (∥ b)", "relative_intensity": 0, "raman_active": false, "kinetic_energy": "Ho 60%, Mo 20%"}, {"frequency_cm-1": 84, "symmetry": "Bg", "relative_intensity": null, "raman_active": true, "kinetic_energy": "O 59%, Mo 38%"}, {"frequency_cm-1": 94, "symmetry": "Ag", "relative_intensity": null, "raman_active": true, "kinetic_energy": "Mo 57%, O 25%, Ho 17%", "motion": "shifts MoO₄ groups"}, {"frequency_cm-1": 99, "symmetry": "Ag", "relative_intensity": null, "raman_active": true, "kinetic_energy": "O 36%, Ho 34%, Mo 29%"}, {"frequency_cm-1": 104, "symmetry": "Ag", "relative_intensity": null, "raman_active": true, "kinetic_energy": "Ho 63%, Mo 21%"}, {"frequency_cm-1": 105, "symmetry": "Bu (⊥ b)", "relative_intensity": 0, "raman_active": false, "kinetic_energy": "Ho 53%, Mo 22%, O 21%"}, {"frequency_cm-1": 110, "symmetry": "Au (∥ b)", "relative_intensity": 0, "raman_active": false, "kinetic_energy": "O 40%, F 37%, Mo 18%"}, {"frequency_cm-1": 112, "symmetry": "Bg", "relative_intensity": null, "raman_active": true, "kinetic_energy": "Ho 51%, Mo 29%, O 20%"}, {"frequency_cm-1": 117, "symmetry": "Bu (⊥ b)", "relative_intensity": 3, "raman_active": false, "kinetic_energy": "F 49%, Ho 21%, Mo 17%"}, {"frequency_cm-1": 123, "symmetry": "Bg", "relative_intensity": null, "raman_active": true, "kinetic_energy": "Ho 76%"}, {"frequency_cm-1": 126, "symmetry": "Ag", "relative_intensity": null, "raman_active": true, "kinetic_energy": "Ho 80%"}, {"frequency_cm-1": 127, "symmetry": "Bg", "relative_intensity": null, "raman_active": true, "kinetic_energy": "Ho 76%"}, {"frequency_cm-1": 137, "symmetry": "Au (∥ b)", "relative_intensity": 0, "raman_active": false, "kinetic_energy": "Mo 40%, O 26%, Ho 26%"}, {"frequency_cm-1": 144, "symmetry": "Bu (⊥ b)", "relative_intensity": 9, "raman_active": false, "kinetic_energy": "Ho 38%, O 35%, Mo 25%"}, {"frequency_cm-1": 147, "symmetry": "Bg", "relative_intensity": null, "raman_active": true, "kinetic_energy": "F 50%, O 30%"}, {"frequency_cm-1": 150, "symmetry": "Ag", "relative_intensity": null, "raman_active": true, "kinetic_energy": "F 59%, O 18%, Ho 18%"}, {"frequency_cm-1": 154, "symmetry": "Au (∥ b)", "relative_intensity": 0, "raman_active": false, "kinetic_energy": "Ho 35%, O 33%, Mo 27%"}, {"frequency_cm-1": 160, "symmetry": "Bu (⊥ b)", "relative_intensity": 15, "raman_active": false, "kinetic_energy": "Ho 37%, Mo 32%, O 25%"}, {"frequency_cm-1": 163, "symmetry": "Au (∥ b)", "relative_intensity": 5, "raman_active": false, "kinetic_energy": "O 63%, Ho 20%"}, {"frequency_cm-1": 163, "symmetry": "Bg", "relative_intensity": null, "raman_active": true, "kinetic_energy": "O 58%, Mo 39%", "motion": "shifts MoO₄ groups"}, {"frequency_cm-1": 166, "symmetry": "Ag", "relative_intensity": null, "raman_active": true, "kinetic_energy": "O 87%", "motion": "turns MoO₄ groups"}, {"frequency_cm-1": 168, "symmetry": "Bg", "relative_intensity": null, "raman_active": true, "kinetic_energy": "Ho 48%, Mo 25%, O 16%"}, {"frequency_cm-1": 171, "symmetry": "Bu (⊥ b)", "relative_intensity": 6, "raman_active": false, "kinetic_energy": "Mo 33%, O 28%, Ho 20%"}, {"frequency_cm-1": 179, "symmetry": "Ag", "relative_intensity": null, "raman_active": true, "kinetic_energy": "Ho 50%, Mo 22%, O 20%"}, {"frequency_cm-1": 198, "symmetry": "Ag", "relative_intensity": null, "raman_active": true, "kinetic_energy": "O 36%, Mo 33%, Ho 18%"}, {"frequency_cm-1": 198, "symmetry": "Au (∥ b)", "relative_intensity": 7, "raman_active": false, "kinetic_energy": "O 49%, Mo 27%, Ho 21%"}, {"frequency_cm-1": 208, "symmetry": "Au (∥ b)", "relative_intensity": 0, "raman_active": false, "kinetic_energy": "O 67%, F 18%", "motion": "turns MoO₄ groups"}, {"frequency_cm-1": 211, "symmetry": "Bg", "relative_intensity": null, "raman_active": true, "kinetic_energy": "O 57%, Mo 22%, F 17%"}, {"frequency_cm-1": 211, "symmetry": "Bu (⊥ b)", "relative_intensity": 0, "raman_active": false, "kinetic_energy": "O 90%", "motion": "turns MoO₄ groups"}, {"frequency_cm-1": 220, "symmetry": "Bg", "relative_intensity": null, "raman_active": true, "kinetic_energy": "O 49%, Ho 24%, Mo 23%"}, {"frequency_cm-1": 232, "symmetry": "Bu (⊥ b)", "relative_intensity": 6, "raman_active": false, "kinetic_energy": "O 61%, F 16%"}, {"frequency_cm-1": 236, "symmetry": "Ag", "relative_intensity": null, "raman_active": true, "kinetic_energy": "O 75%"}, {"frequency_cm-1": 245, "symmetry": "Ag", "relative_intensity": null, "raman_active": true, "kinetic_energy": "O 81%", "motion": "turns MoO₄ groups"}, {"frequency_cm-1": 245, "symmetry": "Au (∥ b)", "relative_intensity": 0, "raman_active": false, "kinetic_energy": "O 58%, F 28%"}, {"frequency_cm-1": 245, "symmetry": "Bg", "relative_intensity": null, "raman_active": true, "kinetic_energy": "O 81%", "motion": "turns MoO₄ groups"}, {"frequency_cm-1": 247, "symmetry": "Bu (⊥ b)", "relative_intensity": 2, "raman_active": false, "kinetic_energy": "O 83%", "motion": "turns MoO₄ groups"}, {"frequency_cm-1": 283, "symmetry": "Bu (⊥ b)", "relative_intensity": 1, "raman_active": false, "kinetic_energy": "O 86%", "motion": "bends MoO₄ groups"}, {"frequency_cm-1": 289, "symmetry": "Au (∥ b)", "relative_intensity": 6, "raman_active": false, "kinetic_energy": "F 64%, O 26%", "motion": "stretches Ho–F"}, {"frequency_cm-1": 290, "symmetry": "Bu (⊥ b)", "relative_intensity": 1, "raman_active": false, "kinetic_energy": "O 49%, F 43%"}, {"frequency_cm-1": 295, "symmetry": "Ag", "relative_intensity": null, "raman_active": true, "kinetic_energy": "O 72%, F 19%", "motion": "bends MoO₄ groups"}, {"frequency_cm-1": 295, "symmetry": "Bg", "relative_intensity": null, "raman_active": true, "kinetic_energy": "O 50%, F 47%", "motion": "stretches Ho–F"}, {"frequency_cm-1": 316, "symmetry": "Au (∥ b)", "relative_intensity": 3, "raman_active": false, "kinetic_energy": "O 85%", "motion": "bends MoO₄ groups"}, {"frequency_cm-1": 320, "symmetry": "Ag", "relative_intensity": null, "raman_active": true, "kinetic_energy": "F 44%, O 42%"}, {"frequency_cm-1": 320, "symmetry": "Bg", "relative_intensity": null, "raman_active": true, "kinetic_energy": "O 73%, F 25%", "motion": "bends MoO₄ groups"}, {"frequency_cm-1": 321, "symmetry": "Bu (⊥ b)", "relative_intensity": 10, "raman_active": false, "kinetic_energy": "O 45%, F 44%", "motion": "stretches Ho–F"}, {"frequency_cm-1": 330, "symmetry": "Ag", "relative_intensity": null, "raman_active": true, "kinetic_energy": "O 79%", "motion": "bends MoO₄ groups"}, {"frequency_cm-1": 342, "symmetry": "Au (∥ b)", "relative_intensity": 0, "raman_active": false, "kinetic_energy": "O 80%", "motion": "bends MoO₄ groups"}, {"frequency_cm-1": 350, "symmetry": "Bg", "relative_intensity": null, "raman_active": true, "kinetic_energy": "O 73%, Mo 20%", "motion": "bends MoO₄ groups"}, {"frequency_cm-1": 353, "symmetry": "Au (∥ b)", "relative_intensity": 5, "raman_active": false, "kinetic_energy": "O 47%, F 45%", "motion": "stretches Ho–F"}, {"frequency_cm-1": 364, "symmetry": "Ag", "relative_intensity": null, "raman_active": true, "kinetic_energy": "O 53%, F 40%"}, {"frequency_cm-1": 367, "symmetry": "Bu (⊥ b)", "relative_intensity": 4, "raman_active": false, "kinetic_energy": "O 51%, F 35%"}, {"frequency_cm-1": 378, "symmetry": "Au (∥ b)", "relative_intensity": 0, "raman_active": false, "kinetic_energy": "O 85%", "motion": "bends MoO₄ groups"}, {"frequency_cm-1": 379, "symmetry": "Bg", "relative_intensity": null, "raman_active": true, "kinetic_energy": "F 50%, O 47%"}, {"frequency_cm-1": 385, "symmetry": "Bu (⊥ b)", "relative_intensity": 1, "raman_active": false, "kinetic_energy": "O 81%", "motion": "bends MoO₄ groups"}, {"frequency_cm-1": 390, "symmetry": "Ag", "relative_intensity": null, "raman_active": true, "kinetic_energy": "O 75%, F 20%", "motion": "bends MoO₄ groups"}, {"frequency_cm-1": 398, "symmetry": "Bg", "relative_intensity": null, "raman_active": true, "kinetic_energy": "O 78%, F 15%", "motion": "bends MoO₄ groups"}, {"frequency_cm-1": 425, "symmetry": "Bu (⊥ b)", "relative_intensity": 8, "raman_active": false, "kinetic_energy": "O 86%", "motion": "bends MoO₄ groups"}, {"frequency_cm-1": 426, "symmetry": "Bg", "relative_intensity": null, "raman_active": true, "kinetic_energy": "O 56%, F 43%", "motion": "stretches Ho–O and Ho–F"}, {"frequency_cm-1": 427, "symmetry": "Au (∥ b)", "relative_intensity": 1, "raman_active": false, "kinetic_energy": "O 86%", "motion": "bends MoO₄ groups"}, {"frequency_cm-1": 427, "symmetry": "Ag", "relative_intensity": null, "raman_active": true, "kinetic_energy": "F 50%, O 49%"}, {"frequency_cm-1": 435, "symmetry": "Ag", "relative_intensity": null, "raman_active": true, "kinetic_energy": "O 90%", "motion": "bends MoO₄ groups"}, {"frequency_cm-1": 440, "symmetry": "Bg", "relative_intensity": null, "raman_active": true, "kinetic_energy": "O 89%", "motion": "bends MoO₄ groups"}, {"frequency_cm-1": 472, "symmetry": "Bu (⊥ b)", "relative_intensity": 4, "raman_active": false, "kinetic_energy": "O 72%, F 27%", "motion": "stretches Ho–O"}, {"frequency_cm-1": 477, "symmetry": "Au (∥ b)", "relative_intensity": 5, "raman_active": false, "kinetic_energy": "O 71%, F 26%", "motion": "stretches Ho–O"}, {"frequency_cm-1": 731, "symmetry": "Bu (⊥ b)", "relative_intensity": 100, "raman_active": false, "kinetic_energy": "O 78%, Mo 22%", "motion": "stretches Mo–O antisymmetrically"}, {"frequency_cm-1": 732, "symmetry": "Au (∥ b)", "relative_intensity": 0, "raman_active": false, "kinetic_energy": "O 77%, Mo 23%", "motion": "stretches Mo–O antisymmetrically"}, {"frequency_cm-1": 766, "symmetry": "Au (∥ b)", "relative_intensity": 70, "raman_active": false, "kinetic_energy": "O 83%, Mo 17%", "motion": "stretches Mo–O antisymmetrically"}, {"frequency_cm-1": 773, "symmetry": "Bg", "relative_intensity": null, "raman_active": true, "kinetic_energy": "O 82%, Mo 18%", "motion": "stretches Mo–O antisymmetrically"}, {"frequency_cm-1": 773, "symmetry": "Ag", "relative_intensity": null, "raman_active": true, "kinetic_energy": "O 82%, Mo 18%", "motion": "stretches Mo–O antisymmetrically"}, {"frequency_cm-1": 814, "symmetry": "Ag", "relative_intensity": null, "raman_active": true, "kinetic_energy": "O 83%, Mo 17%", "motion": "stretches Mo–O antisymmetrically"}, {"frequency_cm-1": 818, "symmetry": "Bu (⊥ b)", "relative_intensity": 11, "raman_active": false, "kinetic_energy": "O 83%, Mo 16%", "motion": "stretches Mo–O"}, {"frequency_cm-1": 822, "symmetry": "Bg", "relative_intensity": null, "raman_active": true, "kinetic_energy": "O 86%", "motion": "stretches Mo–O antisymmetrically"}, {"frequency_cm-1": 866, "symmetry": "Bu (⊥ b)", "relative_intensity": 61, "raman_active": false, "kinetic_energy": "O 81%, Mo 19%", "motion": "stretches Mo–O antisymmetrically"}, {"frequency_cm-1": 869, "symmetry": "Ag", "relative_intensity": null, "raman_active": true, "kinetic_energy": "O 80%, Mo 20%", "motion": "stretches Mo–O antisymmetrically"}, {"frequency_cm-1": 919, "symmetry": "Au (∥ b)", "relative_intensity": 40, "raman_active": false, "kinetic_energy": "O 83%, Mo 17%", "motion": "stretches Mo–O antisymmetrically"}, {"frequency_cm-1": 946, "symmetry": "Bg", "relative_intensity": null, "raman_active": true, "kinetic_energy": "O 91%", "motion": "stretches Mo–O"}, {"frequency_cm-1": 952, "symmetry": "Au (∥ b)", "relative_intensity": 7, "raman_active": false, "kinetic_energy": "O 95%", "motion": "stretches Mo–O"}, {"frequency_cm-1": 959, "symmetry": "Ag", "relative_intensity": null, "raman_active": true, "kinetic_energy": "O 96%", "motion": "stretches Mo–O"}, {"frequency_cm-1": 960, "symmetry": "Bu (⊥ b)", "relative_intensity": 11, "raman_active": false, "kinetic_energy": "O 95%", "motion": "stretches Mo–O"}, {"frequency_cm-1": 995, "symmetry": "Bg", "relative_intensity": null, "raman_active": true, "kinetic_energy": "O 86%", "motion": "stretches Mo–O antisymmetrically"}]}, "ground_state": {"method": "r²SCAN", "program": "our DFT code", "energy_above_hull_meV_per_atom": 0, "magnetic_order_without_4f_moments": "none"}, "notes_on_the_results": {"notes": ["The Born charges, as means over directions and each element's atoms, are 4.43 for Ho, 4.35 for Mo, −1.86 for O and −1.34 for F. A line's dipole needn't follow from the mean Born charges, since their principal values run from −4.02 to −0.61 for O and from −1.72 to −0.95 for F."]}, "run_times": {"this_property": ["Our DFT code, r²SCAN DFPT Γ-point phonons, permittivity and Born charges with their ground state (28 atoms, 24 k-points): 14 min on 16 vCPUs (AMD EPYC)."]}}